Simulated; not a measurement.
{"formula": "TiSn3O8", "space_group": "Immm", "property": "Raman spectrum", "method": {"name": "harmonic modes at Γ, from force constants, Born charges and Raman tensors by perturbation theory in r²SCAN, with Placzek's formula for a powder's areas at 532 nm and 300 K, off resonance", "program": "The DFT code, with our own scripts for the modes, their symmetries and their areas", "known_error": "In our tests on 40 insulators, half of 110 measured Raman lines were met within 1.4%, and nine in ten within 7%; the line of largest area was the one that is measured strongest in 8 of 10 crystals (whose spectra we took from memory), and no efficiency was set against a measured one."}, "notes": ["Strongest means of largest area. Widths aren't calculated, and a narrow line may stand taller.", "Only a few kinds of bond are examined in naming a mode's motion, so it may also stretch others.", "The values leave out spin–orbit coupling.", "The remaining notes are on the crystal's structure and ground state.", "The gap in r²SCAN is typically 20 to 30% too narrow, by our tests."], "caution": "Some of these results are doubtful; see the notes after them.", "structure": {"cell": {"a": 6.291, "b": 6.669, "c": 6.681}, "sites": [["Ti", "2a", 0, 0, 0], ["Sn", "2b", 0, 0.5, 0.5], ["Sn", "4f", 0.2492, 0.5, 0], ["O", "4g", 0, 0.2997, 0], ["O", "4h", 0, 0.1964, 0.5], ["O", "8m", 0.2392, 0, 0.1906]], "relaxed_in": "r²SCAN", "starting_structure": "an ordered model of a disordered alloy, made by putting other elements into a structure from the Materials Project or the Crystallography Open Database and relaxing it with the learned potential PET-OMat"}, "values": {"lines_allowed_by_symmetry": 15, "strongest_line_cm-1": 605, "strongest_line_percent_of_area": 29, "strongest_line_efficiency_1e-9_per_cm_per_sr": 130, "total_efficiency_1e-9_per_cm_per_sr": 440, "lines": [{"frequency_cm-1": 106, "symmetry": "B1g", "area_percent_of_strongest": 14, "kinetic_energy_and_motion": "Sn 81%, O 19%"}, {"frequency_cm-1": 129, "symmetry": "B3g", "area_percent_of_strongest": 1, "kinetic_energy_and_motion": "O 100%"}, {"frequency_cm-1": 197, "symmetry": "B2g", "area_percent_of_strongest": 21, "kinetic_energy_and_motion": "Sn 97%"}, {"frequency_cm-1": 252, "symmetry": "B3g", "area_percent_of_strongest": 2, "kinetic_energy_and_motion": "O 100%"}, {"frequency_cm-1": 286, "symmetry": "B1g", "area_percent_of_strongest": "<1", "kinetic_energy_and_motion": "O 84%, Sn 16%"}, {"frequency_cm-1": 315, "symmetry": "Ag", "area_percent_of_strongest": 8, "kinetic_energy_and_motion": "Sn 98%"}, {"frequency_cm-1": 393, "symmetry": "B3g", "area_percent_of_strongest": 2, "kinetic_energy_and_motion": "O 100%"}, {"frequency_cm-1": 419, "symmetry": "B2g", "area_percent_of_strongest": 91, "kinetic_energy_and_motion": "O 100%"}, {"frequency_cm-1": 477, "symmetry": "B1g", "area_percent_of_strongest": 16, "kinetic_energy_and_motion": "O 100%; stretches Sn–O"}, {"frequency_cm-1": 494, "symmetry": "Ag", "area_percent_of_strongest": 74, "kinetic_energy_and_motion": "O 99%; stretches Sn–O and Ti–O"}, {"frequency_cm-1": 553, "symmetry": "B2g", "area_percent_of_strongest": 7, "kinetic_energy_and_motion": "O 97%; stretches Sn–O"}, {"frequency_cm-1": 582, "symmetry": "B1g", "area_percent_of_strongest": "<1", "kinetic_energy_and_motion": "O 97%; stretches Sn–O"}, {"frequency_cm-1": 605, "symmetry": "Ag", "area_percent_of_strongest": 100, "kinetic_energy_and_motion": "O 100%; stretches Sn–O"}, {"frequency_cm-1": 733, "symmetry": "Ag", "area_percent_of_strongest": 3, "kinetic_energy_and_motion": "O 99%; stretches Sn–O"}, {"frequency_cm-1": 772, "symmetry": "Ag", "area_percent_of_strongest": 9, "kinetic_energy_and_motion": "O 100%; stretches Sn–O"}], "optical_modes_by_where_symmetry_allows_them": {"Raman": "5Ag + 4B1g + 3B2g + 3B3g", "infrared": "6B1u + 5B2u + 6B3u", "neither Raman nor infrared": "Au"}, "mean_electronic_permittivity": 4.66}, "ground_state": {"method": "r²SCAN", "program": "dft", "energy_above_hull_meV_per_atom": 28, "magnetic_order": "none"}, "notes_on_the_results": {"notes": ["The line at 419 cm⁻¹ is 91% as strong as the strongest, so a small error could make them change places.", "In the vibration at 605 cm⁻¹, with the largest move of an atom taken as 0.1 Å, the first-order changes of length include −0.04 to +0.10 Å for Ti–O (1.97 to 2.00 Å long, and changing most at 2.00) and −0.07 to +0.09 Å for Sn–O (2.02 to 2.08 Å long, and changing most at 2.07).", "With a least direct gap of only 2.55 eV in r²SCAN, the Raman strengths are rough, and in our test a gap of 1.2 eV gave ZnO the wrong strongest line. They grow fast as a gap narrows, so any error in the gap shows in them, and a laser of 2.33 eV that is near the real gap, or above it, gives other strengths, by resonance.", "A separate calculation of its harmonic spectrum, by frozen waves, found no imaginary mode at its own wavevectors."]}, "run_times": {"this_property": ["r²SCAN DFPT Γ-point phonons, permittivity and Born charges with their ground state (12 atoms, 108 k-points, further k-points of its own for the field's response): 29 s on 16 vCPUs (Intel Xeon).", "r²SCAN DFPT Raman tensors and χ⁽²⁾ with their ground state (12 atoms, 4×4×4 k-mesh, further k-points of its own for the field's response): 58 s on 16 vCPUs (AMD EPYC).", "Together these used 23 vCPU-minutes."]}}